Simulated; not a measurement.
{"formula": "La4Zn3Si5", "space_group": "P-6m2", "property": "optical response and colour of a metal", "method": {"name": "r²SCAN", "program": "dft", "known_error": "In our tests on 21 metals, its reflectance near 633 nm missed the measured one by 4 percentage points in the median, but by 19 to 28 in copper, TiN and AuAl₂, and in an earlier test by 38 in VN."}, "notes": ["The spectrum is that of independent particles, without local fields or spin–orbit coupling. The free electrons' damping isn't calculated, but taken as 0.1 eV. The transitions between bands are smeared by 0.1 eV, and their lifetimes, which would smooth peaks and dips, are left out.", "A reflectance is a flat surface's at normal incidence, and the colour is that of its mirror reflection in daylight. They and ε are means over polarisations. The film is free-standing and has that mean ε, and the sunlight is AM1.5G. The sphere is far smaller than the wavelength, and a value for a range is a mean over photon energy.", "r²SCAN misplaces the f levels of La, so the transitions from or to them are unreliable.", "The lowest plasmon is taken as the first energy at which ε₁ rises through zero with an ε₂ under 2, or under 5 if that zero is sharp. The strongest peak of energy loss can lie far higher. Over 8 eV ε₁ often grazes zero, so the plasmon can be many eV wide, and another zero could have counted. Its energy hasn't been tested against measurement."], "values": {"unscreened_plasma_energy_of_free_electrons_eV": 2.9, "least_unscreened_plasma_energy_over_polarisations_eV": 1.78, "polarisation_of_plasmon_and_onset": "across c", "lowest_plasmon_eV": 13.75, "interband_onset_eV": null, "reflectance_percent": {"450 nm": 45, "550 nm": 48, "633 nm": 51, "650 nm": 51}, "permittivity_at_633_nm": {"ε1": 2.4, "ε2": 19}, "interband_ε2": {"0.5 eV": 49, "0.75 eV": 31, "1 eV": 20, "1.25 eV": 23, "1.5 eV": 20, "2 eV": 19, "3 eV": 12, "5 eV": 9.4}, "colour_CIELAB": {"L*": 75, "a*": 1, "b*": 3, "C*": 4}, "sunlight_absorbed_by_an_opaque_piece_percent": 48, "daylight_through_a_10_nm_film_percent": 27, "width_of_hyperbolic_range_eV": 0.0, "absorption_of_a_small_sphere_in_water_um2_per_um3": {"400 to 700 nm": 16, "700 to 1350 nm": 5.6}, "mean_interband_ε2_from_800_to_2500_nm": 27}, "structure": {"cell": {"a": 4.189, "c": 17.567}, "sites": [["La", "2g", 0, 0, 0.1265], ["La", "2g", 0, 0, 0.3797], ["Zn", "1c", "1/3", "2/3", 0], ["Zn", "2i", "2/3", "1/3", 0.2511], ["Si", "1d", "1/3", "2/3", 0.5], ["Si", "1e", "2/3", "1/3", 0], ["Si", "1f", "2/3", "1/3", 0.5], ["Si", "2h", "1/3", "2/3", 0.2504]], "relaxed_in": "r²SCAN", "starting_structure": "a calculated one, made by putting other elements into a structure from the Materials Project or the Crystallography Open Database and relaxing it with the learned potential PET-OMat"}, "ground_state": {"method": "r²SCAN", "program": "dft", "energy_above_hull_meV_per_atom": 19, "magnetic_order": "none"}, "notes_on_the_results": {"notes": ["The free electrons' plasma energy is 2.90 eV (3.3 across c and 1.8 along c). The plasmon is given for light polarised across c, where the crystal conducts best. That polarisation's ε₁ first rises through zero at 0.99 eV, but with an ε₂ of 24 that is too damped to count as a plasmon. The lowest zero that is sharp, or has little loss, is the plasmon at 13.75 eV.", "For light polarised across c, the ε₂ of the transitions between bands is already over 1 at 0.3 eV, the lowest energy that is looked at, so no onset is given. A clear window, in which it stays under 1 just above the plasmon, is looked for only where the plasmon lies under 5 eV.", "At 633 nm, depending on the polarisation, it reflects 49% across c and 55% along c, a contrast of 6 points.", "The absorption of a small sphere of it in water has no strong, clear peak between 0.5 and 5 eV, but rises to 53 μm² per μm³ by 5 eV. The sphere's plasmon needs ε₁ near −3.5 and a small ε₂.", "From 3.22 eV to 4.81 eV, ε₁ is negative for one polarisation and positive for another, and that is the widest of several such stretches. But to count as hyperbolic it has to be larger in size than ε₂ in both, and no such range is 0.05 eV wide. Within that stretch it comes nearest at 3.96 eV, where ε is −2.4 + 10i across c and 2.3 + 9.6i along c."]}, "run_times": {"this_property": ["r²SCAN single point with independent-particle optics (12 atoms, 363 k-points, 124 empty bands, k·p interpolation between the k-points): 76 min on 4 vCPUs (AMD EPYC)."]}}